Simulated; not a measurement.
{"formula": "VCoGa5", "space_group": "P4/mmm", "property": "Bader charges", "method": {"name": "r²SCAN, with Bader's analysis of the density", "program": "our DFT code", "known_error": "In our tests on over 100 crystals, our DFT code's and VASP's mean charges of an element differed by 0.01 e in the median, and by about 0.3 e at most, in perchlorates, where our DFT code's match a calculation with all the electrons."}, "notes": ["Sites are numbered by element in the order of the structure's list, and are given only where an element's atoms differ by 0.05 e or more.", "A Bader charge is not an oxidation state: in a salt it's usually smaller, and in an alloy it also counts how the atoms share the space.", "Our own script averages the atoms' charges, and gives any maximum of the density on a bond between two like atoms of a non-metal or metalloid to those atoms.", "Electrons between the atoms, as in an electride, count as an atom's unless the density has a maximum there.", "The remaining notes are on the crystal's structure and ground state.", "r²SCAN puts the magnetic metals Cr, Fe and Co too low in energy beside many of their compounds, so one that has been made can seem unstable, most of all where that element is among its competing phases.", "r²SCAN can give a metal moments that are too large, or that the real one lacks, and can choose the wrong order."], "structure": {"cell": {"a": 4.062, "c": 6.241}, "sites": [["V", "1a", 0, 0, 0], ["Co", "1b", 0, 0, 0.5], ["Ga", "1c", 0.5, 0.5, 0], ["Ga", "4i", 0, 0.5, 0.2928]], "relaxed_in": "r²SCAN", "starting_structure": "a calculated one from the Alexandria database"}, "values": {"mean_charges_e": {"V": 0.89, "Co": -0.57, "Ga": -0.06}, "charges_of_unlike_sites_e": {"Ga1": -0.39, "Ga2": 0.02}, "mean_basin_volumes_Å3": {"V": 11.6, "Co": 13.2, "Ga": 15.6}}, "ground_state": {"method": "r²SCAN", "program": "our DFT code", "energy_above_hull_meV_per_atom": 77, "magnetic_order": "antiferromagnetic"}, "run_times": {"this_property": ["Our DFT code, r²SCAN single point with Bader charges (14 atoms, 432 k-points, spin-polarised): 50 s on 16 vCPUs (Intel Xeon)."]}}